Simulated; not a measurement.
{"material": "Nb on GaAs(110)", "family": "semiconductors under one contact", "design": {"semiconductor": "GaAs", "face": "(110)", "contact": "Nb"}, "name": "Nb on GaAs(110)", "semiconductor": "GaAs", "semiconductor_face": "(110)", "contact": "Nb", "contact_structure": "bcc", "contact_space_group": "Im-3m", "spin": "none, so any magnetic order is left out", "terminating_element": null, "segregated_element": null, "method": "Periodic cells of alternating semiconductor and contact, each with two interfaces and its own orientation of the contact, which takes the strain. The learned potential PET-MAD chose each cell's endings and arrangement. Our DFT code then relaxed all but the semiconductor's middle in r²SCAN (PAW, 480 eV). A barrier joins r²SCAN's Fermi level to the bulk's HSE06 band edges through the electrostatic potential in that middle, with spin–orbit coupling in the valence edge. It and the interface energy are means of the cell's two interfaces. The interface energy is against the bulk semiconductor and the strained contact, whose strain energy is the learned potential's, at the chemical potentials given, which are in the middle of any range that is left free, and against the pure element for any added atoms. That with no reservoir has each cell at the potentials that favour it least, of those that the two crystals allow. A relaxation has settled once its forces are under 0.12 eV/Å and the next step promises under 0.03 eV, or once they are under 0.35 eV/Å and two steps have gained under 0.03 eV.", "check_against_measurements": {"summary": "The calculated electron barriers were compared with 84 published values, for cleanly laid metals and a few silicides on 16 semiconductors, and their difference between two semiconductors under one contact was 0.42 eV off (root mean square), or 0.38 eV without two partly finished cases. Diamond, SiC, GaN and ZnO were then set aside, as their barriers had been 0.6 to 1.2 eV off in separate checks of changing the contact, and on the other eleven it was 0.30 eV off, against 0.58 eV for predicting none, with barriers that were 0.16 eV too low on average, and nearly 0.4 eV on ZnS, ZnTe and CdTe. The difference between two contacts on one III–V crystal was worse than predicting none, and so was that between two nitrides or other such compounds on Si or Ge. On Ge, counting a later comparison, six of the seven contacts that were calculated under 0.35 eV measure 0.49 to 0.60. The ordered alloys, InAs, GaSb, AlSb, AlP, BP, BAs, BeTe, CdSe, the polar faces of CdS, compound contacts on any of these but Si and Ge, hole barriers, interface energies and the effect of changing the face are unchecked.", "properties": {"electron barrier": {"bar": "missed, with an error in a change of 0.42 eV, against a bar of 0.40 and 1.50 for predicting no change, once two partly finished cases are counted", "least_change_taken_as_resolved": "0.45 eV"}}, "failed": {"a barrier's change between two contacts on one III–V crystal": "an error in a change of 0.22 eV, against a bar of 0.40 and 0.17 for predicting no change", "a barrier's change between two nitrides or other such compounds on Si or Ge": "an error in a change of 0.36 eV, against a bar of 0.40 and 0.26 for predicting no change"}}, "notes": ["arsenic's chemical potential is against its layers as r²SCAN relaxed them, which lie much further apart than in grey arsenic", "every interface is clean and at 0 K; the search lets the outer 3 to 4 Å of each crystal mix, which for a reactive metal can take up most or all of the contact, as that may be only 11 Å thick", "the search is short and can miss the lowest arrangement, and the barriers have no image lowering or band bending", "the k-mesh is shifted to leave out the zone's centre, so states at a band's very edge aren't sampled; a negative barrier means that the Fermi level lies in the band, and its size is rough", "VASP supplied the band edges' small steps from the k-mesh to the true extrema, and the spin–orbit shift"], "caution": "Some of these results are doubtful; see the notes after them.", "electron_barrier_eV": 0.9, "hole_barrier_eV": 0.33, "hse06_band_gap_eV": 1.23, "interface_energy_J_per_m2": -0.18, "interface_energy_with_no_reservoir_J_per_m2": 0.14, "values_are": "means over the cells", "cells_without_a_result": 0, "barrier_standard_error_eV": 0.14, "barrier_standard_error_is": "from the 0.14 eV by which such a contact's cells usually scatter", "chemical_potentials_against_the_elements_eV": {"Ga": -0.45, "As": -0.45, "Nb": 0.0}, "cells": [{"contact_face": "(100)", "contact_strains_percent": [5.1, -0.9], "area_angstrom2": 68.2, "formula": "As39Ga33Nb51", "electron_barrier_eV": 0.9, "hole_barrier_eV": 0.33, "interface_energy_J_per_m2": -0.18, "rough_electron_barriers_at_the_semiconductors_upper_and_lower_faces_from_the_field_in_its_middle_eV": [1.0, 0.79], "depth_of_the_deepest_atom_whose_bonding_differs_from_the_bulks_angstrom": 3.8, "k_mesh": [4, 4, 1], "largest_force_eV_per_angstrom": 0.074, "relaxation_settled": true, "thickest_mixed_layer_angstrom": 2.0, "contact_atoms": 51, "contact_atoms_over_3.6_angstrom_from_the_semiconductors": 24, "structure_from_the_learned_potential": {"lattice_angstrom": [[4.01, 5.671, 0.0], [-8.019, 5.671, 0.0], [4.024, -2.342, 36.915]], "species": ["Nb", "Nb", "Nb", "Nb", "Nb", "Nb", "Nb", "Nb", "Nb", "Nb", "Nb", "Nb", "Nb", "Nb", "Nb", "Nb", "Nb", "Nb", "As", "As", "As", "As", "As", "As", "Nb", "Nb", "Ga", "Ga", "Ga", "Ga", "Ga", "Ga", "As", "As", "As", "Ga", "As", "Ga", "As", "Ga", "As", "Ga", "As", "Ga", "As", "Ga", "As", "Ga", "As", "Ga", "As", "Ga", "As", "Ga", "As", "Ga", "As", "Ga", "As", "Ga", "As", "Ga", "As", "Ga", "As", "Ga", "As", "Ga", "As", "Ga", "As", "Ga", "As", "Ga", "As", "Ga", "As", "As", "As", "As", "Ga", "Ga", "Ga", "Nb", "Ga", "Ga", "Ga", "As", "As", "As", "As", "As", "As", "Nb", "Nb", "Nb", "Nb", "Nb", "Nb", "Nb", "Nb", "Nb", "Nb", "Nb", "Nb", "Nb", "Nb", "Nb", "Nb", "Nb", "Nb", "Nb", "Nb", "Nb", "Nb", "Nb", "Nb", "Nb", "Nb", "Nb", "Nb", "Nb", "Nb"], "cartesian_positions_angstrom": [[-0.497, 4.948, -16.136], [-3.185, 6.844, -16.105], [-2.502, 2.117, -16.115], [-5.187, 4.018, -16.091], [-5.839, 8.738, -16.081], [-7.849, 5.891, -16.065], [-0.821, 7.345, -14.574], [-2.838, 4.487, -14.531], [-0.14, 2.581, -14.527], [-5.518, 6.378, -14.495], [1.866, 5.444, -14.495], [-3.492, 9.24, -14.472], [-3.174, 6.865, -12.833], [-0.46, 4.952, -12.917], [-2.48, 2.132, -12.864], [-5.823, 8.788, -12.813], [-5.167, 4.046, -12.77], [-7.852, 5.916, -12.689], [-0.854, 7.276, -11.819], [-0.145, 2.67, -11.746], [-2.747, 4.508, -11.715], [-5.485, 6.463, -11.699], [1.818, 5.437, -11.642], [-3.488, 9.188, -11.626], [-3.939, 3.072, -9.966], [-6.274, 4.92, -9.794], [-0.337, 0.987, -9.648], [-3.538, 6.388, -9.84], [0.364, 6.16, -9.472], [-2.174, 8.028, -8.371], [-1.901, 2.589, -8.245], [-6.084, 8.179, -8.25], [-4.08, 9.823, -8.1], [0.052, 4.21, -8.034], [-4.328, 4.645, -8.111], [-4.01, 5.671, -6.015], [-2.005, 7.088, -6.015], [0.0, 0.0, -6.015], [-6.015, 7.088, -6.015], [0.0, 5.671, -6.015], [-2.005, 1.418, -6.015], [-2.005, 8.506, -4.01], [-4.01, 4.253, -4.01], [2.005, 2.835, -4.01], [-4.01, 9.924, -4.01], [-2.005, 2.835, -4.01], [0.0, 4.253, -4.01], [-4.01, 5.671, -2.005], [-2.005, 7.088, -2.005], [0.0, 0.0, -2.005], [-6.015, 7.088, -2.005], [0.0, 5.671, -2.005], [-2.005, 1.418, -2.005], [-2.005, 8.506, 0.0], [-4.01, 4.253, 0.0], [2.005, 2.835, 0.0], [-4.01, 9.924, 0.0], [-2.005, 2.835, 0.0], [0.0, 4.253, 0.0], [-4.01, 5.671, 2.005], [-2.005, 7.088, 2.005], [0.0, 0.0, 2.005], [-6.015, 7.088, 2.005], [0.0, 5.671, 2.005], [-2.005, 1.418, 2.005], [-2.005, 8.506, 4.01], [-4.01, 4.253, 4.01], [2.005, 2.835, 4.01], [-4.01, 9.924, 4.01], [-2.005, 2.835, 4.01], [0.0, 4.253, 4.01], [-4.01, 5.671, 6.015], [-2.005, 7.088, 6.015], [0.0, 0.0, 6.015], [-6.015, 7.088, 6.015], [0.0, 5.671, 6.015], [-2.005, 1.418, 6.015], [-3.97, 4.426, 8.081], [-4.077, 9.949, 8.117], [0.032, 4.355, 8.138], [-1.918, 8.556, 8.043], [-6.059, 8.393, 8.056], [-2.026, 2.69, 8.272], [1.879, 5.829, 9.537], [-7.579, 6.675, 9.426], [-0.473, 7.227, 9.596], [-4.804, 6.269, 9.638], [0.792, 4.414, 11.451], [-1.22, 1.646, 11.494], [-4.56, 8.244, 11.499], [-1.941, 6.272, 11.516], [-6.563, 5.367, 11.5], [-3.88, 3.518, 11.524], [0.43, 6.79, 12.53], [3.115, 4.92, 12.58], [-2.23, 8.68, 12.592], [-1.558, 3.969, 12.628], [-4.239, 5.864, 12.6], [1.134, 2.083, 12.635], [0.794, 4.454, 14.282], [-1.234, 1.593, 14.296], [-4.552, 8.222, 14.303], [-1.873, 6.335, 14.307], [-6.567, 5.384, 14.299], [-3.897, 3.48, 14.309], [3.128, 4.925, 15.87], [0.458, 6.804, 15.878], [-1.545, 3.974, 15.891], [1.125, 2.082, 15.881], [-4.22, 5.862, 15.888], [-2.212, 8.699, 15.885], [-3.867, 3.515, 17.555], [-1.2, 1.627, 17.54], [-6.54, 5.407, 17.538], [-1.862, 6.349, 17.554], [0.805, 4.461, 17.536], [-4.539, 8.238, 17.533], [-2.17, 8.733, 19.156], [0.495, 6.845, 19.171], [3.163, 4.956, 19.141], [-4.177, 5.9, 19.159], [-1.506, 4.011, 19.169], [1.163, 2.123, 19.14]]}, "structure_relaxed_in_r2scan": {"lattice_angstrom": [[4.01, 5.671, 0.0], [-8.019, 5.671, 0.0], [3.965, -2.336, 36.809]], "species": ["Nb", "Nb", "Nb", "Nb", "Nb", "Nb", "Nb", "Nb", "Nb", "Nb", "Nb", "Nb", "Nb", "Nb", "Nb", "Nb", "Nb", "Nb", "As", "As", "As", "As", "As", "As", "Nb", "Nb", "Ga", "Ga", "Ga", "Ga", "Ga", "Ga", "As", "As", "As", "Ga", "As", "Ga", "As", "Ga", "As", "Ga", "As", "Ga", "As", "Ga", "As", "Ga", "As", "Ga", "As", "Ga", "As", "Ga", "As", "Ga", "As", "Ga", "As", "Ga", "As", "Ga", "As", "Ga", "As", "Ga", "As", "Ga", "As", "Ga", "As", "Ga", "As", "Ga", "As", "Ga", "As", "As", "As", "As", "Ga", "Ga", "Ga", "Nb", "Ga", "Ga", "Ga", "As", "As", "As", "As", "As", "As", "Nb", "Nb", "Nb", "Nb", "Nb", "Nb", "Nb", "Nb", "Nb", "Nb", "Nb", "Nb", "Nb", "Nb", "Nb", "Nb", "Nb", "Nb", "Nb", "Nb", "Nb", "Nb", "Nb", "Nb", "Nb", "Nb", "Nb", "Nb", "Nb", "Nb"], "cartesian_positions_angstrom": [[-0.585, 4.933, -16.154], [-3.264, 6.827, -16.071], [-2.585, 2.098, -16.128], [-5.265, 4.0, -16.049], [-5.909, 8.712, -16.07], [-7.919, 5.873, -16.056], [-0.932, 7.296, -14.545], [-2.931, 4.455, -14.53], [-0.235, 2.56, -14.549], [-5.604, 6.356, -14.469], [1.758, 5.396, -14.54], [-3.594, 9.195, -14.447], [-3.274, 6.82, -12.776], [-0.575, 4.917, -12.917], [-2.6, 2.076, -12.916], [-5.938, 8.746, -12.791], [-5.276, 3.975, -12.742], [-7.966, 5.884, -12.722], [-0.945, 7.218, -11.774], [-0.261, 2.631, -11.756], [-2.86, 4.446, -11.736], [-5.607, 6.406, -11.693], [1.711, 5.408, -11.67], [-3.604, 9.17, -11.608], [-3.923, 2.971, -9.938], [-6.404, 4.909, -9.768], [-0.319, 1.115, -9.68], [-3.51, 6.571, -9.91], [0.408, 6.116, -9.404], [-2.11, 8.143, -8.284], [-1.953, 2.628, -8.192], [-6.132, 8.129, -8.256], [-4.135, 9.803, -8.054], [0.027, 4.183, -7.983], [-4.31, 4.762, -8.238], [-4.01, 5.671, -6.015], [-2.005, 7.088, -6.015], [0.0, 0.0, -6.015], [-6.015, 7.088, -6.015], [0.0, 5.671, -6.015], [-2.005, 1.418, -6.015], [-2.005, 8.506, -4.01], [-4.01, 4.253, -4.01], [2.005, 2.835, -4.01], [-4.01, 9.924, -4.01], [-2.005, 2.835, -4.01], [0.0, 4.253, -4.01], [-4.01, 5.671, -2.005], [-2.005, 7.088, -2.005], [0.0, 0.0, -2.005], [-6.015, 7.088, -2.005], [0.0, 5.671, -2.005], [-2.005, 1.418, -2.005], [-2.005, 8.506, 0.0], [-4.01, 4.253, 0.0], [2.005, 2.835, 0.0], [-4.01, 9.924, 0.0], [-2.005, 2.835, 0.0], [0.0, 4.253, 0.0], [-4.01, 5.671, 2.005], [-2.005, 7.088, 2.005], [0.0, 0.0, 2.005], [-6.015, 7.088, 2.005], [0.0, 5.671, 2.005], [-2.005, 1.418, 2.005], [-2.005, 8.506, 4.01], [-4.01, 4.253, 4.01], [2.005, 2.835, 4.01], [-4.01, 9.924, 4.01], [-2.005, 2.835, 4.01], [0.0, 4.253, 4.01], [-4.01, 5.671, 6.015], [-2.005, 7.088, 6.015], [0.0, 0.0, 6.015], [-6.015, 7.088, 6.015], [0.0, 5.671, 6.015], [-2.005, 1.418, 6.015], [-3.991, 4.386, 8.032], [-4.083, 9.902, 8.084], [0.033, 4.327, 8.14], [-1.954, 8.525, 8.074], [-6.1, 8.364, 8.094], [-2.044, 2.715, 8.306], [1.775, 5.916, 9.569], [-7.634, 6.523, 9.371], [-0.549, 7.239, 9.67], [-4.749, 6.163, 9.675], [0.694, 4.472, 11.484], [-1.329, 1.67, 11.511], [-4.654, 8.27, 11.478], [-2.033, 6.308, 11.509], [-6.644, 5.399, 11.478], [-3.978, 3.533, 11.515], [0.335, 6.827, 12.594], [3.036, 4.949, 12.596], [-2.328, 8.704, 12.594], [-1.662, 4.001, 12.63], [-4.332, 5.892, 12.584], [1.038, 2.114, 12.594], [0.704, 4.476, 14.287], [-1.309, 1.634, 14.29], [-4.644, 8.253, 14.295], [-1.973, 6.356, 14.308], [-6.656, 5.427, 14.278], [-3.987, 3.515, 14.307], [3.042, 4.95, 15.843], [0.368, 6.834, 15.887], [-1.63, 4.005, 15.903], [1.036, 2.118, 15.859], [-4.312, 5.898, 15.87], [-2.301, 8.731, 15.845], [-3.953, 3.541, 17.504], [-1.306, 1.647, 17.515], [-6.638, 5.434, 17.472], [-1.958, 6.364, 17.523], [0.711, 4.494, 17.492], [-4.639, 8.263, 17.464], [-2.276, 8.737, 19.052], [0.396, 6.857, 19.133], [3.043, 4.973, 19.077], [-4.29, 5.903, 19.067], [-1.615, 4.004, 19.148], [1.026, 2.134, 19.083]]}}], "notes_on_the_results": {"notes": ["in cell 1 the two interfaces together are rich in the semiconductor's anions, as the search could choose among a face's endings and add atoms; a real contact with fewer to draw on could have another barrier", "in its cell the two crystals have mixed, so the interface isn't abrupt: the barrier there is that of the mixed layer found, and not of the contact's own crystal and face, and the interface energy includes the heat of that reaction, as far as this thin cell and short search let it go", "the search could add or remove atoms at the chemical potentials given, as if from a reservoir, and the interface energy includes what that gained; had the two crystals been their only source, with pure elements left over, the same cells would give 0.14 J/m², or less if those elements reacted in turn", "the calculated gap is 0.2 to 0.4 eV narrower than the measured one"]}, "run_times": ["structure search with the learned potential PET-MAD, 3 runs (88 to 144 atoms): 448 to 572 s each on 16 vCPUs (AMD EPYC).", "r²SCAN relaxation in our DFT code (123 atoms): 331 s on 16 vCPUs (Intel Xeon).", "r²SCAN single point in our DFT code (123 atoms): 910 s on 16 vCPUs (AMD EPYC)."]}